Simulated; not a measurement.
{"formula": "RhTc2O8", "space_group": "C2/m", "property": "magnetic ground state among collinear orders", "method": {"name": "r²SCAN+rVV10", "program": "dft", "known_error": "On insulators without a U in our tests, it told rightly whether a magnet has a net moment or is an antiferromagnet in 124 of 135, missed measured ordered moments by 0.4 μB on average, and gave an order to 9 of 22 that really have none. Its competing phases and elements may have used any of our builds. Put on one zero, their energies agreed within 0.13 meV per atom in nine of ten, but about one magnetic run in fifty ended in another state."}, "notes": ["The moments are spins alone, and a site's is that within a sphere whose radius is about 0.4 of its atom's shortest bond."], "caution": "Some of these results are doubtful; see the notes after them.", "structure": {"cell": {"a": 9.247, "b": 5.815, "c": 5.181, "beta": 92.99}, "sites": [["Rh", "2a", 0, 0, 0], ["Tc", "4i", 0.3421, 0, 0.3133], ["O", "4i", 0.1529, 0, 0.297], ["O", "4i", 0.3867, 0, 0.639], ["O", "8j", 0.1148, 0.2368, 0.8271]], "relaxed_in": "r²SCAN+rVV10", "starting_structure": "a calculated one from the Alexandria database"}, "values": {"magnetic_order": "antiferromagnetic", "kind_of_order_is_decided_in_this_method": false, "net_moment_μB_per_formula_unit": 0.0, "site_moments_μB": {"Rh": [0.2, -0.2], "Tc": [0.11, -0.11]}, "list_of_orders": [{"order": "the ground state's order (spins opposed in none of the Rh–Rh pairs at 5.18 Å and half at 5.46 Å)", "energy_meV_per_magnetic_atom": -1.6}, {"order": "spins opposed in all of the Rh–Rh pairs at 5.18 Å and all at 5.46 Å", "energy_meV_per_magnetic_atom": -0.4}, {"order": "parallel spins", "energy_meV_per_magnetic_atom": 0}, {"order": "spins opposed in all of the Rh–Rh pairs at 5.18 Å and none at 5.46 Å", "energy_meV_per_magnetic_atom": 1.4}]}, "ground_state": {"method": "r²SCAN+rVV10", "program": "dft", "energy_above_hull_meV_per_atom": 58}, "notes_on_the_results": {"notes": ["By their coarse meshes of k-points, the list's energies can be several meV off.", "The crystal's relaxation began in space group P-3m1 with 11 atoms in the primitive cell, and didn't keep that symmetry.", "The magnetic order is undecided, since the lowest states are too close to rank with confidence. One of them has a net moment of 0.8 μB per formula unit, and the values are for another. Spins are opposed in all of the Tc–Tc pairs at 3.42 Å and in none of the Rh–Tc pairs at 3.48 Å. The spins form (110) layers 1.7 Å apart, three up and three down. The pairs that O bridges at over 140° are Rh–O–Tc at 3.67 Å (159°), half opposed.", "This is the lowest state found from 28 collinear starts. The list's distances and energies, per Rh or Tc atom, are from rougher runs with fewer k-points, on one structure close to the final one. With the two compared states relaxed and with the full k-points, this state lies 2.3 meV per Rh or Tc atom below parallel spins.", "The starting structure's symmetry leaves electrons in a partly filled degenerate level, so strains that split it were tried too, and led to this state. Parallel spins weren't found with the same distortion, so the small difference between the two may hold more than a coupling of the spins.", "In r²SCAN+rVV10, a gap as narrow as this crystal's is often half the real one, or less."]}}